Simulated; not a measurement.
{"guest": "I", "face": "C54-TiSi₂(131)", "about": "I in place of Si, from the face inwards. That bears on whether it gathers at the face of a growing film of TiSi2, or is buried in it. The face was cut from the crystal with a = 4.81, b = 8.27, c = 8.54 Å, with Si and Ti outermost.", "method": "Plane-wave PAW DFT in VASP 6.6.1, with its usual datasets at 450 eV. rev-vdW-DF2 made the structures, from the proposals of the learned potential PET-MAD. RPBE, BEEF-vdW and r²SCAN+rVV10 are single points on those, with all lengths scaled to each one's own lattice. The face is an ideal one, in a small cell with no other defect, and energies are electronic unless they say otherwise. The slab is Ti20Si40, 9.8 Å thick with its lowest 18 atoms held, in a cell of 0.74 nm² by 23.3 Å. Its k-mesh is 3×2 shifted for structures and 4×4 shifted for energies, which are extrapolated from a Gaussian smearing of 0.2 eV, and have a dipole correction. The slab's runs have no spin, and each state was tested for a magnet from one start in rev-vdW-DF2. Against rev-vdW-DF2's, lengths are +0.7% in RPBE, -0.1% in BEEF-vdW, -0.4% in r²SCAN+rVV10. The guest is counted from HI less ½ H2, in the gas, and the atom that it replaces from solid Si, which needn't be in equilibrium with this compound.", "search": "One Si atom was replaced in each of 4 of its planes. At each site, PET-MAD relaxed 32 starts up to 1.5 Å off the site, and DFT the lowest one or two that stayed within 2.4 Å of it and left the other atoms on theirs. Any structure in which whole planes of the film had slid was set aside, even if lower, since these values are for the unfaulted film. The guest may be lower between the atoms, on top of the face, or where a neighbour has filled the site, none of which is sought here, and nor is any barrier.", "known_errors": ["Our check against measurements, mostly quoted ones, had only lone atoms in pure metals, with no halogen and only two on a lattice site. It added the interstitials' zero-point energies. For the deepest H's energy against the enthalpy of solution in the bulk, in 14 cases (H), rev-vdW-DF2 was off by a mean 0.11 eV (24% of their mean size), and by 21% in the changes between them, which met our mark. The first figure is 42% in RPBE, 52% in BEEF-vdW and 23% in r²SCAN+rVV10. For the face's state against the deepest, beside the enthalpy of segregation, in 15 cases (C, S, Si and H), rev-vdW-DF2 was off by a mean 0.29 eV (23% of their mean size), and by 56% in the changes between them, which missed our mark. The first figure is 25% in RPBE, 25% in BEEF-vdW and 30% in r²SCAN+rVV10. Those on a lattice site were off by 0.70 eV (50%) and 0.75 eV (79%), against measurements that we had marked beforehand as weak.", "In random samples, the differences between a case's states and tops moved by a mean 0.01 eV (1% of their mean size) and at most 0.10 eV, in 174 cases, with two more k-points each way in rev-vdW-DF2. Lone atoms' formation energies then moved by a mean 0.01 eV (1% of their mean size) and at most 0.14 eV, in 171 cases. The Bader charges' grid wasn't tested.", "Our DFT code, a second code with its own datasets, differed on the energies between states and tops by a mean 0.02 eV (1% of their mean size) and at most 0.14 eV, in 122 cases, and in r²SCAN+rVV10 by a mean 0.02 eV (1% of their mean size) and at most 0.15 eV, in 122 cases. It didn't repeat the formation energies.", "On lattice sites, a larger slab moved those differences in rev-vdW-DF2 by a mean 0.11 eV (13% of their mean size) and at most 0.53 eV, in 18 cases, and the formation energies by a mean 0.09 eV (5% of their mean size) and at most 0.59 eV, in 20 cases.", "Between the atoms, a larger slab moved those differences in rev-vdW-DF2 by a mean 0.08 eV (4% of their mean size) and at most 0.37 eV, in 9 cases, and the formation energies by a mean 0.05 eV (4% of their mean size) and at most 0.20 eV, in 9 cases.", "With three times the starts, on the same potential, 1 of 119 states and 1 of 15 tops were new or over 0.05 eV lower."], "sites": [{"site_under_the_outermost_atoms_Å": 0.0, "outcome": "No minimum was found with the guest on that site. DFT's starts ended 2 with the guest over 2.4 Å from the site."}, {"site_under_the_outermost_atoms_Å": 0.5, "the_guest_lies": "beside or over the vacancy, rather than in it", "formation_energy_eV": {"rev-vdW-DF2": -0.12, "RPBE": 0.32, "BEEF-vdW": 0.03, "r²SCAN+rVV10": -0.15, "range": "0.47 eV, 303% of their mean size", "signs": "differ"}, "energy_over_that_at_4.6_Å_eV": {"rev-vdW-DF2": -2.13, "RPBE": -2.48, "BEEF-vdW": -2.51, "r²SCAN+rVV10": -2.51, "range": "0.38 eV, 16% of their mean size", "signs": "agree"}, "in_rev-vdW-DF2": {"move_off_the_site_Å": 2.27, "height_over_the_clean_face's_outermost_atoms_Å": 1.53, "nearest_neighbours_Å": {"Ti": [2.92, 3.06], "Si": [2.97, 3.45]}, "bader_charge_e": -0.49, "largest_move_of_a_film_atom_Å": 1.13, "it_and_its_neighbours_Å": "I 0.00 0.00 1.53; Ti -2.04 1.32 -0.08; Si 0.30 2.39 -0.20; Ti 2.12 -0.73 -0.55; Si -1.20 -2.85 0.01"}}, {"site_under_the_outermost_atoms_Å": 2.8, "the_guest_lies": "in the site", "formation_energy_eV": {"rev-vdW-DF2": 2.07, "RPBE": 2.87, "BEEF-vdW": 2.63, "r²SCAN+rVV10": 2.44, "range": "0.80 eV, 32% of their mean size", "signs": "agree"}, "energy_over_that_at_4.6_Å_eV": {"rev-vdW-DF2": 0.05, "RPBE": 0.08, "BEEF-vdW": 0.09, "r²SCAN+rVV10": 0.09, "range": "0.04 eV, of values near zero", "signs": "agree"}, "in_rev-vdW-DF2": {"move_off_the_site_Å": 0.11, "height_over_the_clean_face's_outermost_atoms_Å": -2.72, "nearest_neighbours_Å": {"Ti": [2.62, 2.65, 2.68, 2.73, 2.89], "Si": [2.76, 2.81, 2.97, 2.99, 3.0]}, "bader_charge_e": -0.64, "largest_move_of_a_film_atom_Å": 0.55, "it_and_its_neighbours_Å": "I 0.00 0.00 -2.72; Ti 0.63 -1.70 -4.62; Ti -1.48 2.15 -2.25; Ti -1.47 -0.62 -0.57; Ti 2.73 0.06 -2.77; Si 1.51 2.26 -2.24; Si -0.93 -2.58 -2.10; Ti -1.42 0.69 -5.14; Si -2.96 0.09 -2.86; Si 1.22 -0.54 -0.05; Si 1.37 0.71 -5.29"}}, {"site_under_the_outermost_atoms_Å": 4.6, "the_guest_lies": "in the site", "formation_energy_eV": {"rev-vdW-DF2": 2.02, "RPBE": 2.79, "BEEF-vdW": 2.54, "r²SCAN+rVV10": 2.35, "range": "0.77 eV, 32% of their mean size", "signs": "agree"}, "in_rev-vdW-DF2": {"move_off_the_site_Å": 0.12, "height_over_the_clean_face's_outermost_atoms_Å": -4.46, "nearest_neighbours_Å": {"Ti": [2.61, 2.63, 2.74, 2.75, 2.85], "Si": [2.84, 2.84, 2.88, 2.95, 3.0]}, "bader_charge_e": -0.63, "largest_move_of_a_film_atom_Å": 0.48, "it_and_its_neighbours_Å": "I 0.00 0.00 -4.46; Ti 0.70 2.41 -5.19; Ti -1.44 -2.09 -5.15; Ti 2.73 -0.04 -4.53; Ti -1.44 -0.63 -2.21; Si 1.55 -2.25 -5.22; Si 1.39 -0.73 -2.09; Ti -1.41 0.63 -6.87; Si -0.89 1.86 -2.46; Si -2.95 0.00 -4.57; Si 1.37 0.67 -7.05"}}], "doubts": ["Some of these results are doubtful; see the notes after them."], "notes_on_the_results": {"doubts": ["The state at 0.5 Å isn't the lowest that was found. A structure with the guest over 2.4 Å from the site lies 0.45 eV lower, in rev-vdW-DF2 on the structures' mesh, and such structures weren't sought for themselves."]}, "run_times": ["rev-vdW-DF2 single points on a crystal at several volumes in VASP, 2 runs (2 to 6 atoms): 395 to 784 s each on 16 vCPUs (AMD EPYC).", "RPBE single points on a crystal at several volumes in VASP, 2 runs (2 to 6 atoms): 23 to 281 s each on 16 vCPUs (AMD EPYC).", "BEEF-vdW single points on a crystal at several volumes in VASP, 2 runs (2 to 6 atoms): 395 to 917 s each on 16 vCPUs (AMD EPYC).", "r²SCAN+rVV10 single points on a crystal at several volumes in VASP, 2 runs (2 to 6 atoms): 367 to 1,004 s each on 16 vCPUs (AMD EPYC).", "a search with the learned potential PET-MAD, 5 runs (60 atoms): 58 to 101 s each on 16 vCPUs (AMD EPYC).", "rev-vdW-DF2 relaxation of a slab in VASP, with the learned potential PET-MAD choosing the steps, 11 runs (60 atoms): 506 to 1,968 s each on 16 vCPUs (AMD EPYC, Intel Xeon).", "rev-vdW-DF2 single point on a slab in VASP, with Bader's charges by critic2, 5 runs (60 atoms): 597 to 1,779 s each on 16 vCPUs (AMD EPYC, Intel Xeon).", "RPBE, BEEF-vdW and r²SCAN+rVV10 single points on a slab in VASP, 4 runs (60 atoms): 2,307 to 4,376 s each on 16 vCPUs (AMD EPYC, Intel Xeon).", "rev-vdW-DF2 test for spin in VASP, 4 runs (60 atoms): 903 to 1,797 s each on 16 vCPUs (AMD EPYC, Intel Xeon).", "rev-vdW-DF2 relaxation of a molecule, and its single points in four functionals, in VASP, 2 runs (2 atoms): 132 to 291 s each on 16 vCPUs (AMD EPYC, Intel Xeon)."]}